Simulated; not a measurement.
{"conductor": "NiSi (MnP type)", "space_group": "Pnma", "boundary": "(101) twin boundary", "disorientation_deg": 85, "guest": "Co in place of Ni", "series": ["The resistance that guests add to the (101) twin boundary of NiSi (MnP type)", "The resistance that Co adds to conductors' grain boundaries"], "method": "Landauer transmission at zero bias between two semi-infinite perfect crystals, from plane-wave PAW DFT in our DFT code, in r²SCAN, PBEsol and LAK (the meta-GGA of Lebeda, Aschebrock and Kümmel), all on one structure. The junction's potential comes from a slab of 212 atoms, with about 15 Å or more of each crystal, k-points that span 38 Å or more, a Gaussian smearing of 0.1 eV and no search for lower electronic states. Each crystal's potential comes from a bulk run of its own. The plane waves fade out smoothly around 510 eV in r²SCAN, 390 eV in PBEsol and 570 eV in LAK. The conductance per area, G, is averaged over the electrons' energies at 300 K, with the atoms at rest, and is summed over 490 inequivalent k-points in r²SCAN, which the program refined. With G₁ and G₂ the perfect crystals' ballistic conductances, the specific resistance is 1/G − (1/G₁ + 1/G₂)/2, a formula that takes the arriving electrons' directions to be randomised. 1 fΩ m² is 10⁻¹⁵ Ω m². Those sizes and methods are of the cell with 1.98 guests per nm². The clean boundary has the same cutoffs, in its own repeat.", "structure_found_by": "The clean boundary is flat, ordered and at 0 K. 978 trials on interatomic potentials, ranked by the learned potential PET-MAD, proposed its forms, at the crystal's own composition. r²SCAN relaxed the best in a periodic bicrystal, whose boundaries are about 13 Å apart, and this is the lowest that ended soundly, or the simplest that ties with it. It was then set between two perfect crystals at r²SCAN's lattice, which were held at the offset of that bicrystal's grains, and r²SCAN relaxed the 20 Å between them again, in a slab with about 7 Å or more of each. At 0.99 guests per nm², a learned potential proposed the guest's sites, r²SCAN relaxed 6 of them, and the lowest sound one was taken. Each denser cell starts from that site in a smaller repeat, with no new search, so it needn't be the lowest form at its coverage, and whether it would form wasn't calculated. Every cell was relaxed as a bicrystal with guests at one of its two boundaries, whose grains could part and slide, and then between perfect crystals as the clean one was. The guests are an ordered array, and not a random one. The dilute guest had no moment over 0.1 μB, so no cell has spin.", "tests": "On 15 ordered grain boundaries in 11 conductors, 25 Å of each crystal in the slab changed the resistance by at most 0.5%. Relaxing a region about 10 Å thicker around each of those boundaries changed its resistance by at most 2%. As a second code, SIESTA with TBtrans repeated 200 of our smaller ordered boundaries in PBEsol, on the same structures and by the same formula. Of those, 95 had a guest, and 183 were drawn at random. It gave no result on 2 more. Our DFT code's whole resistance differed from SIESTA's by a median 1.3%, and by at most 20%. In seven null tests, in which the guest was the host's own atom in a shaken supercell, the resistance came within 1.5% of the clean boundary's, and our margin for a real change is twice that. Without the refined run, what the guests add in the main method moved by a median 0.2% of the clean boundary's resistance, and by at most 3%, in 51 cells of 19 cases. A null test at copper's coherent twin was then 3.6% off, so without that run the margin is 7% at a boundary that reflects under a tenth.", "lab_check": "We found no usable measurement of what a known amount of an impurity adds to a boundary's resistance. On elemental metals' clean boundaries this method missed its lab check, as in earlier studies, since real polycrystals resisted up to several times as much.", "doubts": ["Some of these results are doubtful; see the notes after them."], "the_dilute_site": {"about": "A negative energy favours the boundary over the guest's lowest such site in the bulk. In 20 tests, twice the area moved such an energy by about 0.04 eV on average (3 to 6% of the mean size), and by 0.2 eV at most. The lab check above isn't of these energies.", "sort": "in place of Ni", "distance_from_the_boundary's_plane_A": 1.71, "segregation_energy_eV": {"r²SCAN": 0.08, "PBEsol": 0.08, "RPBE": 0.07}}, "by_coverage": [{"guests_per_nm2": 0.99, "guests'_spacing_along_their_rows_and_between_those_A": [10.1, 10.0], "doubts": ["Some of these results are doubtful; see the notes after them."], "results": {"r²SCAN": {"specific_resistance_fOhm_m2": 1.83, "conductance_per_fOhm_m2": 0.2913, "perfect_crystal's_ballistic_conductance_per_fOhm_m2": 0.624, "percent_of_channels_reflected": 53.3, "program's_estimate_of_the_k_sum's_error_in_the_conductance_percent": 0.8}, "PBEsol": {"specific_resistance_fOhm_m2": 1.75, "conductance_per_fOhm_m2": 0.3006, "perfect_crystal's_ballistic_conductance_per_fOhm_m2": 0.632, "percent_of_channels_reflected": 52.5, "program's_estimate_of_the_k_sum's_error_in_the_conductance_percent": 0.8}, "LAK": {"specific_resistance_fOhm_m2": 1.94, "conductance_per_fOhm_m2": 0.2814, "perfect_crystal's_ballistic_conductance_per_fOhm_m2": 0.618, "percent_of_channels_reflected": 54.5, "program's_estimate_of_the_k_sum's_error_in_the_conductance_percent": 0.8}}, "clean_boundary's_specific_resistance_fOhm_m2": {"r²SCAN": 1.68, "PBEsol": 1.61, "LAK": 1.75}, "added_resistance_fOhm_m2": {"r²SCAN": 0.15, "PBEsol": 0.14, "LAK": 0.18}, "added_as_percent_of_the_clean": {"r²SCAN": 9, "PBEsol": 9, "LAK": 10}, "agreement": "All 3 methods with a value have it raise the resistance, by 9% to 10%.", "in_r²SCAN": {"guest's_neighbours_within_1.25_times_its_shortest_bonds_A": {"Si": [2.22, 2.27, 2.3, 2.3, 2.31, 2.33], "Ni": [2.61, 2.65, 2.66]}, "widening_over_the_clean_boundary_A": 0.0, "grains'_slide_from_the_start_A": 0.01, "largest_change_in_a_distance_under_3.5_A_from_the_start_A": 0.01, "guest's_Bader_charge_e": -0.7}, "notes_on_the_results": {"doubts": ["In r²SCAN and PBEsol and LAK this cell or the clean one lacks the second, refined self-consistent run, so their difference is less sure."]}}, {"guests_per_nm2": 1.98, "guests'_spacing_along_their_rows_and_between_those_A": [6.7, 7.6], "doubts": ["Some of these results are doubtful; see the notes after them."], "results": {"r²SCAN": {"specific_resistance_fOhm_m2": 2.01, "conductance_per_fOhm_m2": 0.2767, "perfect_crystal's_ballistic_conductance_per_fOhm_m2": 0.624, "percent_of_channels_reflected": 55.7, "program's_estimate_of_the_k_sum's_error_in_the_conductance_percent": 0.7}, "PBEsol": {"specific_resistance_fOhm_m2": 1.9, "conductance_per_fOhm_m2": 0.2872, "perfect_crystal's_ballistic_conductance_per_fOhm_m2": 0.632, "percent_of_channels_reflected": 54.5, "program's_estimate_of_the_k_sum's_error_in_the_conductance_percent": 0.7}, "LAK": {"specific_resistance_fOhm_m2": 2.15, "conductance_per_fOhm_m2": 0.2654, "perfect_crystal's_ballistic_conductance_per_fOhm_m2": 0.619, "percent_of_channels_reflected": 57.1, "program's_estimate_of_the_k_sum's_error_in_the_conductance_percent": 0.7}}, "clean_boundary's_specific_resistance_fOhm_m2": {"r²SCAN": 1.68, "PBEsol": 1.61, "LAK": 1.75}, "added_resistance_fOhm_m2": {"r²SCAN": 0.34, "PBEsol": 0.29, "LAK": 0.4}, "added_as_percent_of_the_clean": {"r²SCAN": 20, "PBEsol": 18, "LAK": 23}, "agreement": "All 3 methods with a value have it raise the resistance, by 18% to 23%.", "in_r²SCAN": {"guest's_neighbours_within_1.25_times_its_shortest_bonds_A": {"Si": [2.22, 2.27, 2.3, 2.3, 2.31, 2.33], "Ni": [2.61, 2.65, 2.65]}, "widening_over_the_clean_boundary_A": 0.0, "grains'_slide_from_the_start_A": 0.02, "largest_change_in_a_distance_under_3.5_A_from_the_start_A": 0.05, "guest's_Bader_charge_e": -0.7}, "notes_on_the_results": {"doubts": ["In r²SCAN and PBEsol and LAK this cell or the clean one lacks the second, refined self-consistent run, so their difference is less sure."]}}], "the_boundary": {"about": "In r²SCAN, for the clean boundary in the periodic bicrystal. A bond joins unlike atoms within 2.94 Å. An atom is disturbed if its neighbours lie, as a root mean square, over a tenth of the shortest bond from their places in either grain.", "lattice_constants_A": [5.111, 3.345, 5.569], "energy_J_m2": 0.573, "excess_volume_A3_per_A2": 0.15, "repeat's_area_A2": 50.6, "the_boundary's_plane_is": "a glide plane", "disturbed_atoms_per_nm2": 39.6, "net_bonds_missing_per_nm2": 7.9, "shortest_distances_A": {"bicrystal": {"Ni–Ni": 2.54, "Ni–Si": 2.23, "Si–Si": 2.62}, "bulk": {"Ni–Ni": 2.64, "Ni–Si": 2.26, "Si–Si": 2.65}}}, "structure_at_1.98_guests_per_nm2": {"guest's_place_among_the_atoms_between_counted_from_0": 36, "repeat_in_the_plane_A": [[6.6893, 0.0, 0.0], [0.0, 7.5588, 0.0]], "lower_crystal": {"fills_the_heights_below_A": 3.574, "vectors_A": [[3.3447, 0.0, 0.0], [0.0, 7.5588, 0.0], [0.0, -3.4559, 3.7655]], "atoms_A": [["Ni", -0.837, 4.368, 5.524], ["Ni", 0.835, 0.641, 5.466], ["Ni", 0.835, -0.585, 7.809], ["Ni", -0.837, 3.141, 7.867], ["Si", -0.837, 1.292, 3.888], ["Si", 0.835, 2.851, 6.307], ["Si", 0.835, 2.491, 9.445], ["Si", -0.837, 0.931, 7.026]]}, "atoms_between_A": [["Si", 5.853, 1.291, 3.89], ["Si", 2.507, 1.291, 3.891], ["Ni", 0.835, 2.869, 4.048], ["Ni", 4.18, 2.868, 4.05], ["Ni", 5.855, 6.598, 4.102], ["Ni", 2.505, 6.597, 4.103], ["Ni", 0.835, 0.644, 5.478], ["Ni", 4.18, 0.642, 5.473], ["Ni", 5.855, 4.368, 5.524], ["Ni", 2.505, 4.366, 5.521], ["Si", 0.835, 5.953, 5.689], ["Si", 4.181, 5.944, 5.669], ["Si", 0.835, 2.856, 6.319], ["Si", 4.18, 2.852, 6.315], ["Si", 5.856, 0.928, 7.045], ["Si", 2.504, 0.93, 7.05], ["Si", 5.855, 5.396, 7.65], ["Si", 2.505, 5.394, 7.639], ["Ni", 4.177, 6.974, 7.786], ["Ni", 0.839, 6.975, 7.839], ["Ni", 2.513, 3.137, 7.876], ["Ni", 5.847, 3.135, 7.879], ["Ni", 4.175, 4.738, 9.188], ["Ni", 0.841, 4.784, 9.193], ["Ni", 5.864, 0.931, 9.301], ["Ni", 2.496, 0.921, 9.316], ["Si", 0.84, 2.497, 9.448], ["Si", 4.177, 2.487, 9.498], ["Si", 4.203, 6.947, 10.015], ["Si", 0.825, 6.994, 10.176], ["Si", 5.854, 5.082, 10.748], ["Si", 2.51, 5.05, 10.753], ["Ni", 0.821, 3.541, 11.421], ["Si", 5.848, 1.936, 11.502], ["Si", 2.518, 1.987, 11.506], ["Ni", 4.204, 3.577, 11.54], ["Co", 5.72, 7.205, 11.618], ["Ni", 2.676, 7.223, 11.636], ["Si", 0.827, 6.923, 12.98], ["Ni", 2.258, 4.985, 12.988], ["Ni", 6.135, 4.973, 12.993], ["Si", 4.216, 6.247, 13.117], ["Si", 4.187, 2.455, 13.528], ["Si", 0.844, 3.12, 13.628], ["Ni", 2.25, 1.2, 13.669], ["Ni", 6.115, 1.196, 13.683], ["Ni", 5.735, 3.433, 15.025], ["Ni", 2.646, 3.437, 15.027], ["Ni", 4.194, 7.362, 15.114], ["Si", 2.531, 5.756, 15.148], ["Si", 5.858, 5.752, 15.152], ["Ni", 0.848, 7.313, 15.218], ["Si", 2.515, 1.268, 15.908], ["Si", 5.87, 1.269, 15.917], ["Si", 0.849, 3.203, 16.522], ["Si", 4.19, 3.17, 16.642], ["Si", 4.192, 6.269, 17.155], ["Si", 0.848, 6.273, 17.197], ["Ni", 5.872, 4.704, 17.347], ["Ni", 2.512, 4.706, 17.349], ["Ni", 4.19, 0.966, 17.466], ["Ni", 0.85, 1.001, 17.469], ["Ni", 2.523, 6.921, 18.778], ["Ni", 5.862, 6.921, 18.777], ["Ni", 0.847, 3.203, 18.833], ["Ni", 4.192, 3.203, 18.872], ["Si", 2.518, 1.622, 19.018], ["Si", 5.866, 1.621, 19.017], ["Si", 2.516, 4.717, 19.613], ["Si", 5.867, 4.717, 19.612], ["Si", 0.847, 6.645, 20.339], ["Si", 4.193, 6.64, 20.341], ["Si", 0.847, 2.179, 20.978], ["Si", 4.192, 2.173, 20.991], ["Ni", 5.865, 0.594, 21.136], ["Ni", 2.519, 0.593, 21.136], ["Ni", 0.847, 4.433, 21.181], ["Ni", 4.192, 4.431, 21.184], ["Ni", 5.866, 2.828, 22.558], ["Ni", 2.518, 2.828, 22.557], ["Ni", 0.847, 6.656, 22.609], ["Ni", 4.192, 6.656, 22.607], ["Si", 5.864, 5.08, 22.77], ["Si", 2.519, 5.08, 22.769]], "upper_crystal": {"fills_the_heights_above_A": 23.085, "vectors_A": [[-3.3447, 0.0, 0.0], [0.0, -7.5588, 0.0], [0.0, 3.4559, 3.7655]], "atoms_A": [["Ni", 7.537, 3.203, 18.85], ["Ni", 5.864, 6.929, 18.793], ["Ni", 5.864, 8.156, 21.135], ["Ni", 7.537, 4.429, 21.193], ["Si", 7.537, 6.278, 17.215], ["Si", 5.864, 4.719, 19.634], ["Si", 5.864, 5.08, 22.771], ["Si", 7.537, 6.639, 20.352]]}}, "notes_on_the_results": {"doubts": ["Few or none of the search's random starts led straight to this form, so a lower one may well exist.", "In r²SCAN the guest hardly binds to this boundary, if at all, so it wouldn't gather there. Its site lies 1.7 Å from the plane."]}, "run_times": ["r²SCAN relaxation between two leads, in our DFT code (148 atoms): 13 s on one H200.", "r²SCAN relaxation of a bicrystal and its third vector, in our DFT code, 4 runs (112 to 224 atoms): 22 to 169 s each on 32 vCPUs (AMD EPYC, AMD EPYC 9755).", "r²SCAN relaxation between two leads, in our DFT code, 2 runs (148 to 296 atoms): 219 to 1,249 s each on 32 vCPUs (AMD EPYC 9755, Intel Xeon).", "r²SCAN transmission in our DFT code (424 atoms): 726 s on one H100.", "PBEsol transmission in our DFT code (424 atoms): 537 s on one H100.", "LAK transmission in our DFT code (424 atoms): 1,225 s on one H100.", "r²SCAN transmission in our DFT code, 2 runs (212 atoms): 2,474 to 4,296 s each on 32 vCPUs (AMD EPYC, AMD EPYC 9755).", "PBEsol transmission in our DFT code, 2 runs (212 atoms): 1,712 to 2,608 s each on 32 vCPUs (AMD EPYC, Intel Xeon).", "LAK transmission in our DFT code, 2 runs (212 atoms): 4,368 to 6,161 s each on 32 vCPUs (AMD EPYC 9755, Intel Xeon)."]}